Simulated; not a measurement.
{"material": "amorphous Ge₃₅Sb₂₁S₃₁Te₁₃", "family": "selector and phase-change alloys", "design": {"base": "Ge", "second": "Sb", "second_percent": 21, "third": "Te", "third_percent": 13, "fourth": "S", "fourth_percent": 31}, "nominal_atomic_percent": {"Ge": 35.0, "S": 31.0, "Sb": 21.0, "Te": 13.0}, "method": "One cell of this glass, which learned potentials quenched from the melt and DFT then relaxed. One cell's values scatter about the glass's. The melts were cooled under a load, which was chosen to bring six trial glasses near their measured densities. So fast a quench leaves more disorder than a real glass has, and the composition may really crystallise or unmix. VASP then calculated the cells in r²SCAN+rVV10 at one k-point, without spin. A learned potential proposes how the ions follow a strain or a field, and directions in which it slides are pinned. That can leave one cell's modulus a fifth too high. The moduli are Voigt's averages, an upper bound. Neighbours are counted within 0.4 Å of the sum of their covalent radii but not across four-membered rings, and their means are over the atoms. The mean bond length averages each kind of bond's median. The formation energy is from the elements' crystals and molecules, with no correction. The electrons' responses are plain r²SCAN's. The spectrum is of independent electrons on a finer mesh, with the empty bands raised by HSE06's shift. Tauc's line is fitted where α is 100,000 to 400,000 per cm. The index is at 1550 nm, from that spectrum alone. The index leaves out the defects' absorption, below the Tauc gap or under 0.25 eV in r²SCAN. A nearly gapless cell's index can be a fifth from the others'.", "check_against_measurements": {"summary": "Against measurements on chalcogenide films and glasses, this method's mean error, and its root-mean-square error in a change, were: density 3% low and 4% (32 cases, and 1 with no value); Young's modulus 14% low and 20% (32 cases); index 7% high and 11% (18 cases); dielectric constant κ 4% high and 24% (8 cases, and 2 with no value); Tauc gap 22% low and 29% (27 cases). Over amorphous materials of all sorts, they were 1% high and 2% for 50 bond lengths, and 1% high and 13% for 53 coordination numbers. Between like materials the Tauc gap did no better than predicting no change. There were too few cases to judge dielectric constant κ. No formation energy or thermal conductivity was compared.", "properties": {"density": {"bar": "met", "least_change_taken_as_resolved": "10%"}, "Young's modulus": {"bar": "missed, with an error in a change of 20%, against a bar of 13% and 44% for predicting no change", "least_change_taken_as_resolved": "22%"}, "refractive index": {"bar": "missed, with an error in a change of 11%, against a bar of 3.5% and 22% for predicting no change", "least_change_taken_as_resolved": "13%"}, "mean bond length": {"bar": "missed, with an error in a change of 2.7% among films, against a bar of 2% and 22% for predicting no change", "least_change_taken_as_resolved": "4%"}, "mean coordination number": {"bar": "missed, with an error in a change of 13% (15% among films), against a bar of 10% and 69% for predicting no change", "least_change_taken_as_resolved": "17%"}}, "failed": {"Tauc gap, between like materials": "an error in a change of 29%, against a bar of 9% and 24% for predicting no change"}}, "atoms_in_the_cell": {"Ge": 34, "S": 30, "Sb": 20, "Te": 13}, "density_g_per_cm3": 4.645, "youngs_modulus_gpa": 29.841, "mean_coordination": 2.928, "mean_bond_length_angstrom": 2.535, "formation_energy_ev_per_atom": -0.075, "static_dielectric_constant": 22.333, "refractive_index": 3.872, "tauc_gap_ev": 0.555, "bulk_modulus_gpa": 20.602, "shear_modulus_gpa": 11.855, "electronic_dielectric_constant": 13.663, "hse06_gap_between_levels_at_gamma_ev": 0.765, "failures": [], "structure_from_the_learned_potential": {"cubic_cell_side_angstrom": 13.855, "positions_angstrom": {"Ge": [[11.096, 1.483, 12.905], [12.1, 11.063, 4.96], [7.308, 7.044, 0.714], [6.069, 3.3, 8.55], [13.176, 12.288, 3.017], [5.766, 9.834, 1.689], [13.744, 9.699, 13.523], [10.922, 3.429, 3.501], [9.696, 12.089, 10.241], [12.432, 5.369, 3.271], [5.608, 12.291, 0.986], [10.308, 9.443, 1.486], [0.543, 9.083, 7.663], [6.856, 5.985, 10.848], [0.938, 1.833, 0.704], [3.255, 9.41, 11.951], [12.97, 8.185, 10.777], [2.013, 2.139, 9.444], [1.833, 12.911, 12.646], [4.275, 1.614, 1.15], [12.826, 10.887, 8.499], [9.852, 7.535, 12.226], [0.346, 7.967, 1.544], [6.239, 12.963, 5.437], [9.812, 1.101, 1.105], [7.488, 0.167, 1.231], [7.548, 0.425, 3.787], [7.05, 9.052, 3.667], [7.291, 13.192, 12.275], [0.98, 4.888, 3.423], [4.177, 6.621, 1.939], [8.581, 11.015, 4.002], [11.09, 13.76, 2.852], [5.067, 3.345, 6.238]], "S": [[3.71, 8.807, 1.56], [12.424, 1.763, 3.581], [10.447, 9.533, 12.954], [4.84, 11.404, 4.526], [2.284, 10.483, 10.129], [3.91, 13.414, 1.984], [2.848, 2.16, 13.375], [5.16, 12.387, 12.661], [11.977, 12.325, 6.893], [9.02, 6.002, 13.634], [0.234, 13.603, 0.376], [12.228, 6.249, 5.293], [1.98, 10.775, 13.7], [12.188, 6.894, 1.658], [6.904, 9.074, 13.757], [12.535, 10.566, 1.55], [13.075, 7.229, 8.529], [9.484, 3.203, 1.794], [6.321, 1.988, 0.437], [8.35, 7.764, 10.587], [11.715, 6.439, 11.665], [9.632, 0.075, 4.631], [3.917, 2.935, 2.908], [7.877, 7.071, 2.864], [13.497, 9.284, 5.479], [7.637, 4.837, 8.863], [7.842, 11.3, 11.164], [10.305, 9.733, 4.786], [5.509, 5.742, 0.373], [9.225, 11.577, 1.863]], "Sb": [[4.166, 13.626, 8.911], [9.823, 6.4, 5.814], [1.592, 9.017, 3.818], [5.512, 11.048, 8.729], [11.834, 1.775, 9.426], [12.406, 3.939, 7.601], [9.614, 3.478, 5.843], [4.082, 9.972, 6.424], [2.018, 13.206, 4.846], [7.807, 11.566, 7.054], [2.001, 6.498, 5.305], [4.687, 5.928, 4.479], [0.1, 11.512, 10.896], [1.533, 2.271, 3.314], [10.733, 6.091, 8.595], [6.102, 8.013, 5.912], [8.956, 0.041, 8.36], [4.343, 0.761, 6.225], [2.83, 6.237, 9.293], [0.158, 0.704, 6.611]], "Te": [[13.718, 3.794, 10.165], [1.708, 12.37, 7.588], [6.75, 0.981, 9.931], [1.825, 5.66, 1.081], [12.918, 3.323, 13.629], [7.143, 3.045, 4.425], [4.058, 3.817, 10.342], [5.127, 7.728, 9.58], [1.948, 3.03, 6.898], [10.535, 9.866, 9.191], [1.564, 7.078, 11.702], [11.363, 12.783, 12.204], [9.836, 2.829, 11.111]]}}, "structure_relaxed_by_dft": {"cubic_cell_side_angstrom": 13.908, "positions_angstrom": {"Ge": [[11.19, 1.38, 12.955], [11.968, 10.996, 5.099], [7.29, 7.007, 0.767], [6.306, 3.372, 8.505], [12.836, 12.277, 3.18], [5.788, 9.825, 1.787], [13.647, 9.718, 13.526], [10.972, 3.559, 3.405], [9.832, 12.118, 10.432], [12.5, 5.504, 3.322], [5.661, 12.244, 1.037], [10.277, 9.465, 1.619], [0.517, 9.019, 7.599], [6.968, 6.047, 10.991], [1.029, 1.722, 0.739], [3.217, 9.359, 11.988], [13.071, 8.254, 10.804], [1.993, 2.198, 9.221], [2.041, 12.909, 12.797], [4.344, 1.54, 1.167], [12.881, 10.822, 8.53], [9.936, 7.588, 12.371], [0.328, 8.085, 1.57], [6.299, 13.132, 5.671], [9.81, 1.114, 1.064], [7.563, 0.039, 1.308], [7.613, 0.329, 3.873], [7.101, 9.046, 3.708], [7.335, 13.192, 12.414], [0.984, 4.922, 3.536], [4.159, 6.628, 1.997], [8.514, 11.131, 4.018], [11.089, 0.085, 2.876], [5.308, 3.35, 6.224]], "S": [[3.71, 8.847, 1.624], [12.462, 1.862, 3.48], [10.522, 9.569, 13.155], [4.997, 11.537, 4.651], [2.345, 10.407, 10.065], [4.024, 13.419, 2.076], [2.911, 2.037, 13.407], [5.201, 12.33, 12.761], [11.958, 12.276, 6.976], [9.063, 6.022, 13.736], [0.414, 13.493, 0.434], [12.103, 6.39, 5.335], [1.913, 10.686, 13.608], [12.237, 6.994, 1.675], [6.918, 9.056, 13.887], [12.636, 10.506, 1.78], [12.978, 7.3, 8.536], [9.552, 3.267, 1.688], [6.411, 1.902, 0.507], [8.396, 7.888, 10.783], [11.813, 6.531, 11.77], [9.741, 0.154, 4.712], [3.914, 2.904, 2.869], [7.737, 6.947, 2.949], [13.514, 9.326, 5.447], [7.858, 4.885, 9.022], [7.96, 11.313, 11.306], [10.195, 9.716, 4.867], [5.466, 5.747, 0.375], [9.346, 11.634, 1.891]], "Sb": [[4.327, 13.879, 8.991], [9.68, 6.386, 5.891], [1.625, 9.251, 3.799], [5.494, 11.194, 8.829], [11.909, 1.775, 9.351], [12.329, 4.005, 7.56], [9.603, 3.467, 5.74], [4.083, 10.142, 6.466], [1.312, 12.989, 4.137], [7.846, 11.627, 7.216], [1.892, 6.721, 5.286], [4.55, 5.971, 4.609], [0.584, 12.14, 10.314], [1.554, 2.188, 3.372], [10.64, 6.1, 8.647], [6.04, 8.051, 5.954], [9.091, 13.884, 8.512], [4.279, 0.841, 6.242], [2.931, 6.405, 9.18], [13.904, 0.553, 6.373]], "Te": [[13.778, 3.874, 10.033], [1.695, 12.657, 7.727], [6.877, 0.978, 10.041], [1.773, 5.763, 1.157], [13.065, 3.165, 13.592], [7.179, 3.053, 4.268], [4.066, 3.892, 10.075], [5.265, 7.795, 9.618], [1.744, 2.959, 6.625], [10.599, 9.875, 9.354], [1.613, 6.963, 11.681], [11.61, 12.77, 12.29], [9.975, 2.773, 11.128]]}}, "run_times": ["melt and quench on a learned NEP in LAMMPS, and an anneal on PET-MAD-S 1.6, 6 runs (97 to 103 atoms): 897 to 1,245 s each on 4 vCPUs (AMD EPYC, Intel Xeon).", "r²SCAN+rVV10 relaxation in VASP, 6 runs (97 to 103 atoms): 397 to 1,556 s each on 16 vCPUs (AMD EPYC, Intel Xeon).", "r²SCAN response to a field in VASP, 3 runs (97 to 103 atoms): 1,747 to 2,396 s each on 16 vCPUs (Intel Xeon).", "r²SCAN+rVV10 force constants in VASP, 3 runs (97 to 103 atoms): 450 to 649 s each on 16 vCPUs (AMD EPYC, Intel Xeon).", "r²SCAN+rVV10 elastic constants in VASP, 6 runs (97 to 103 atoms): 661 to 1,104 s each on 16 vCPUs (AMD EPYC, Intel Xeon).", "HSE06 levels in VASP, 4 runs (97 to 103 atoms): 150 to 192 s each on 16 vCPUs (AMD EPYC, Intel Xeon).", "r²SCAN optical spectrum in VASP, 4 runs (97 to 103 atoms): 415 to 681 s each on 16 vCPUs (AMD EPYC, Intel Xeon).", "r²SCAN response to a field in VASP, with no result: 77 s on 16 vCPUs (AMD EPYC)."]}